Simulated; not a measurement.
{"formula": "Sc3Ru3Sn2Si", "space_group": "P-62m", "property": "Mössbauer parameters", "of": {"nucleus": "99Ru"}, "method": {"name": "r²SCAN", "program": "dft", "known_error": "In our tests its isomer shifts missed 11 measured ones by 0.06 mm/s on average, of a range of 1.9."}, "notes": ["The parameters are for atoms at rest. Velocities are for the γ ray of 89.4 keV. The coupling is eQVzz, for the excited level's tabulated quadrupole moment Q of +231 mb (Stone, IAEA, INDC(NDS)-0833, 2021).", "The isomer shift is against Ru metal, from the density at the nucleus by a straight line that is fitted to the measured shifts of 11 sites. Four of those are complex ions, which we calculated in salts of our own choice. We haven't compared this nucleus's calculated couplings with measured ones.", "Spin–orbit coupling is left out, which can move the gradients at and beside Sn. In our tests it moved some heavy elements' by next to nothing, and Bi's in Bi₂Se₃ by over half."], "values": {"sites": {"Ru": {"isomer_shift_mm_per_s": -0.42, "quadrupole_coupling_mm_per_s": 0.41, "Vzz_1e21_V_per_m2": 5.3, "asymmetry": 0.17, "Vzz_axis": "along c"}}}, "structure": {"cell": {"a": 7.264, "c": 3.446}, "sites": [["Sc", "3f", 0.3739, 0, 0], ["Ru", "3g", 0.7649, 0, 0.5], ["Sn", "2d", "1/3", "2/3", 0.5], ["Si", "1a", 0, 0, 0]], "relaxed_in": "r²SCAN", "starting_structure": "a guess, made by putting other elements into another crystal's structure, and relaxing or resizing it with learned potentials"}, "ground_state": {"method": "r²SCAN", "program": "dft", "energy_above_hull_meV_per_atom": 0, "magnetic_order": "none"}, "notes_on_the_results": {"notes": ["By Löwdin's projections, Ru's d orbitals hold 7.49 electrons, and dxy + dx²−y² − (dxz + dyz)/2 − dz² is −0.02, with z along the axis of Vzz. These counts move charge from anions to cations, so they compare only between sites with like neighbours, and to about 0.03 electron. A positive imbalance makes Vzz more positive, but uneven p orbitals, which aren't counted, often outweigh it."]}, "run_times": {"this_property": ["r²SCAN single point with electric field gradients (9 atoms, 3,456 k-points): 20 s on 16 vCPUs (AMD EPYC).", "r²SCAN single point with electric field gradients (9 atoms, 1,458 k-points): 35 s on 4 vCPUs (AMD EPYC).", "r²SCAN single point (9 atoms, 686 k-points): 30 s on 4 vCPUs (AMD EPYC).", "Together these used 9.7 vCPU-minutes."]}}